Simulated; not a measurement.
{"formula": "ScInWO6", "space_group": "P-31c", "property": "spin–orbit splittings at the band edges", "method": {"name": "r²SCAN with spin–orbit coupling", "program": "dft", "known_error": "In our tests on 11 semiconductors with no atom heavier than tellurium, r²SCAN's split-off energies were typically 5% under the measured ones (in Carrier and Wei, arXiv:cond-mat/0403409), while its gaps are usually too narrow, and its spin splittings have had only one test against measurement (Sakano et al., arXiv:1205.3005)."}, "notes": ["The bands, and so the gap, were made self-consistent with spin–orbit coupling, with no atom moved.", "The crystal has an inversion, which with time reversal keeps every level twofold, so no band's spins are split.", "Coordinates of k are in the reciprocal axes of the conventional cell.", "The remaining notes are on the crystal's structure and ground state.", "In a wide-gap oxide of Ti, V, Nb, Ta, Mo or W, the gap in r²SCAN is typically 0 to 15% below the measured edge of absorption, by our tests."], "values": {"r²SCAN_gap_without_the_coupling_eV": 3.06, "r²SCAN_gap_with_the_coupling_eV": 3.04, "valence_top_at": "near k = (0.17, 0, 0)", "conduction_bottom_at": "near k = (0.33, 0.33, 0.38)", "valence_spin_splitting_meV": 0, "valence_spin_splitting_coefficient_α_eV_Å": 0, "conduction_spin_splitting_meV": 0, "conduction_spin_splitting_coefficient_α_eV_Å": 0}, "structure": {"cell": {"a": 5.224, "c": 9.086}, "sites": [["Sc", "2c", "1/3", "2/3", 0.25], ["In", "2b", 0, 0, 0], ["W", "2d", "2/3", "1/3", 0.25], ["O", "12i", 0.0254, 0.3614, 0.6338]], "relaxed_in": "r²SCAN", "starting_structure": "a calculated one from the Alexandria database"}, "ground_state": {"method": "r²SCAN", "program": "dft", "energy_above_hull_meV_per_atom": 34, "magnetic_order": "none"}, "notes_on_the_results": {"notes": ["Without the coupling, neither edge is a threefold level that lies clear of the other bands, so no split-off energy is given."]}, "run_times": {"this_property": ["r²SCAN+SOC single point with band energies (18 atoms, 48 k-points, with a search for the band edges over many further k-points): 14 s on 16 vCPUs (AMD EPYC)."]}}